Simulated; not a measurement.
{"formula": "Na5Am3O8", "space_group": "R-3m", "property": "magnetic ground state among collinear orders", "method": {"name": "r²SCAN", "program": "dft", "known_error": "On compounds of Ce, Yb and the actinides in our tests, it told rightly whether a magnet has a net moment or is an antiferromagnet in 29 of 41, and gave moments to 30 of 43 that have no magnetic order."}, "notes": ["The moments are spins alone, and a site's is that within a sphere whose radius is about 0.4 of its atom's shortest bond.", "A label such as O1 counts that element's sites, in the structure's order.", "The values with spin–orbit coupling rest on a further run, with no atom moved and the spins started along c. All the others leave it out.", "The polarisation is averaged over about 0.1 eV.", "Nearly all the compounds of Am from which the hull is built are copies of like elements' compounds, so a missing competing phase is likelier than usual.", "A partly filled 5f shell has several states in r²SCAN, and a calculation can end in one that is up to 0.1 eV per atom above the lowest, with another gap and another ranking of the magnetic orders. In our tests against measurement, r²SCAN bound trivalent americium too weakly, by about 0.8 eV for each Am atom, and tetravalent by 0.4. So it can make americium divalent where it really isn't.", "The moments on americium are the spins alone, without the orbital moment, which opposes the spin and is usually as large or larger. The real moments on americium, and their order, may be quite different, or they may vanish.", "r²SCAN can give a metal moments that are too large, or that the real one lacks, and can choose the wrong order."], "caution": "Some of these results are doubtful; see the notes after them.", "values": {"magnetic_order": "ferromagnetic", "kind_of_order_is_decided_in_this_method": false, "net_moment_μB_per_formula_unit": 16.0, "magnetisation_T": 0.83, "site_moments_μB": {"Am": 4.94, "O1": -0.07, "O2": -0.11}, "spin_polarisation_at_fermi_level_percent": 100, "whole_band_gap_of_the_insulating_spin_eV": 4.8, "with_spin_orbit": {"sizes_of_spin_moments_μB": {"Am": 4.72}, "net_spin_moment_μB_per_formula_unit": 15.5}, "without_it_on_the_same_k_points": {"sizes_of_spin_moments_μB": {"Am": 4.94}, "net_spin_moment_μB_per_formula_unit": 16.0}, "list_of_orders": [{"order": "parallel spins", "energy_meV_per_magnetic_atom": 0}, {"order": "spins opposed in none of the Am–Am pairs at 3.46 Å and all at 5.80 Å", "energy_meV_per_magnetic_atom": 2.0}, {"order": "spins opposed in 1/3 of the Am–Am pairs at 3.46 Å and 1/3 at 5.80 Å", "energy_meV_per_magnetic_atom": 40}, {"order": "spins opposed in 1/3 of the Am–Am pairs at 3.46 Å and 1/6 at 5.80 Å", "energy_meV_per_magnetic_atom": 41}]}, "structure": {"cell": {"a": 6.916, "c": 16.337}, "sites": [["Na", "3a", 0, 0, 0], ["Na", "3b", 0, 0, 0.5], ["Na", "9d", 0.5, 0, 0.5], ["Am", "9e", 0.5, 0, 0], ["O", "6c", 0, 0, 0.258], ["O", "18h", 0.1548, 0.8452, 0.596]], "relaxed_in": "r²SCAN", "starting_structure": "a guess, made by putting other elements into another crystal's structure, with its cell estimated from like compounds, by learned potentials and a fit to DFT's volumes"}, "ground_state": {"method": "r²SCAN", "program": "dft", "energy_above_hull_meV_per_atom": 16}, "notes_on_the_results": {"notes": ["By their coarse meshes of k-points, the list's energies can be several meV off.", "The magnetic order is undecided, since the lowest states are too close to rank with confidence. One of them has opposed spins and no net moment, and the values are for another.", "This is the lowest state found from eight collinear starts. The list's distances and energies, per Am, are from rougher runs with fewer k-points, on the structure relaxed from parallel spins. With the full k-points, and relaxed only where that promised a gain, the best other state lies 2.2 meV per Am higher. The list leaves out further states, from +66 up.", "It is a half-metal, with its gap in the minority spin. r²SCAN puts the filled 5f levels of americium too high and the empty ones too low, which can close a gap, and then makes its magnetic order and spin polarisation unreliable. Such salts are usually insulators, so the real crystal may well have a gap.", "Spin–orbit coupling takes the ground state's density of states at the Fermi level from 0.54 to 0.43 per eV per atom."]}}